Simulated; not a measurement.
{"property": "core-level binding energies and their shifts (XPS)", "surface": "hydroxylated monoclinic HfO₂(-111), with 2.3 terminal OH and 2.3 bridging OH per nm²", "species": "Hf(NEt2)4 (tetrakis(diethylamido)hafnium), after a reaction on the surface. It has become C16H41HfN4 (with H from the slab, bonded to the surface's O). Within the slab 1 O–H bond opened.", "structure_from": "r²SCAN+rVV10 in our DFT code relaxed it, after a search with a learned potential. That search was for the whole adsorbate and met this product on the way, so other products may lie lower, and the barrier to it wasn't calculated. In that functional it lies at -2.30 eV from the clean slab and the free adsorbate.", "series": ["Core levels of the products of the adsorption of compounds of Hf on hydroxylated monoclinic HfO₂(-111), with 2.3 terminal OH and 2.3 bridging OH per nm², changing the ligands", "Core levels of the products of the adsorption of Hf(NEt2)4 on hydroxylated crystalline oxides, changing the oxide", "Core levels of the products of the adsorption of Hf(NEt2)4 on the metals, nitrides and oxides that meet in selective deposition, changing the surface"], "slab": "The slab was cut from the bulk crystal, with 3 trilayers, of which the lowest is held. Water was split on it, at places that were sought with the learned potential PET-MAD and ranked in r²SCAN+rVV10. Its back has the same ending, which is held too. Its pattern was then repeated in a wider cell. Here its cell has 56 H, 104 O, 49 Hf, 16 C and 4 N in all, on 1.75 nm², which makes 0.57 of the added species per nm². A terminal OH can lean over to bridge two Hf at almost no change of energy, so an adsorbate can move it. On the like face of ZrO₂ every OH is bridging.", "definition": "A binding energy is the energy that takes one electron out of that atom's core shell, with the other electrons relaxed and the nuclei held, as in the main line of an X-ray photoelectron spectrum (XPS). It counts from the clean face's vacuum level, with the substrate's own lines held where they are on the clean face, as spectra are aligned in practice. A measured spectrum counts from the sample's Fermi level, and so lies several eV lower, so it's the distances between the lines here, the substrate's included, that compare with one. A shift is this line less the other, so that a positive one is a higher binding energy. Its initial-state part is the change in the depth of the shell's Kohn–Sham level without a hole, and its final-state part is the rest, which is negative where the hole is better screened. Satellites, multiplets and vibrations are left out.", "method": "Plane-wave PAW DFT in VASP 6.6.1, in r²SCAN, HSE06 and PBEsol, all on that one structure, with a cutoff of 450 eV, real-space projectors, Gaussian smearing of 0.05 eV, the Γ point, and the Coulomb kernel cut off across the vacuum. The PAW files are H, O, Hf_sv_GW, C and N_GW. Each energy is the difference of two self-consistent total energies, with and without the hole (ΔSCF). The hole is spherical and has no spin, and the rest of the core is frozen. The runs have no spin. The electron leaves the slab. Our own classical correction turns the thin slab, with a hole in every cell, into a thick solid with one hole. It treats the hole as a charge in a layered dielectric (after Komsa and Pasquarello, Phys. Rev. Lett. 110, 095505, 2013), whose permittivity is the slab's own answer to a field in r²SCAN. With a hole the bands' fillings are held, with few or no empty bands, so VASP's warnings of too few bands and of their order are expected. The energy is minimised until a step gains under 3 meV, or for at most 16 steps (twice, if those still gain over 30), in PBEsol from the ground state's orbitals, and then in each other functional from the last one's. That aims at the state which grows out of the ground state, though where the hole pulls an empty level down, electrons can drift into it. Charges are Bader's, from critic2, and count the hole's own. They're only a rough guide to a shift, since a hole makes its atom's basin swell, and the border between two atoms of one element moves easily. So a species' gain of Bader electrons overstates what the hole draws from the slab, most of all where its atom is bonded to the surface. A bond here is a distance within about 0.4 Å of the sum of two covalent radii.", "scale": "The calculation gives only differences, so each functional is made to match one measured line of each element, which no shift depends on: Hf 4f7/2 at 14.2 eV from the Fermi level in hafnium (as given by the X-Ray Data Booklet), with HSE06 made to match r²SCAN on HfCl4 gas instead; N 1s at 405.52 eV in NH3 gas (as given by Jana and Herbert, 2023); C 1s at 290.84 eV in CH4 gas (as given by Wang and Chong, 2025); O 1s at 539.9 eV in H2O gas (as given by Ozaki et al., 2016). ", "known_errors": "Our lab check was on OH, water and small molecules on oxides, half of them on TiO₂. r²SCAN missed 14 measured shifts between two lines of one element in one sample by 0.30 eV on average, or 11% of their mean size (HSE06 by 0.31 eV and PBEsol by 0.29 eV), and by 1.1 at most, and had the right sign in 14 of the 14 of 0.2 eV or more. It missed 4 distances between lines of unlike elements by 0.34 eV on average, or 0.16% (HSE06 by 0.26 eV and PBEsol by 0.53 eV), and by 0.5 at most. That met our own marks. It had no case like this one, with such a species on this sort of substrate, so these values' errors may be larger. A transition metal's own line in a compound is less sure: r²SCAN missed 6 measured shifts of Ti, Cr, Fe and Co between gases by 0.45 eV on average, or 18% (HSE06 by 0.30 eV). The scale of Hf is set in a metallic crystal, and carries over to other materials less well. On such scales r²SCAN's binding energies of gases were off from measurements by -0.1 to +0.1 eV for Sn, -1.2 to -0.3 eV for Ti, -1.1 to -0.3 eV for Cr, +0.3 to +0.4 eV for Fe and +0.2 to +0.9 eV for Co (at most 0.3%), and no other element was tested. A distance between such a line and another element's has that error too, and shifts between like compounds should be surer. On the molecules by which we chose the PAW files, r²SCAN's shifts differed on average from those of all-electron PySCF, whose whole core relaxes, by 0.04 eV for Hf (2%; 3 molecules; 0.25 eV in the final-state part alone), 0.04 eV for N (1%; 8 molecules; 0.02 eV in the final-state part alone), 0.05 eV for C (1%; 10 molecules; 0.03 eV in the final-state part alone) and 0.03 eV for O (2%; 8 molecules; 0.05 eV in the final-state part alone). In tests on a few insulators and semiconductors, a line moved by 0.03 eV on average and 0.16 at most with the holes twice as far apart, at the same coverage (21 holes, in PBEsol); by 0.03 eV on average and 0.10 at most with a thicker slab (9 holes, in PBEsol); by 0.01 eV on average and 0.08 at most with a finer k-mesh (15 holes, in PBEsol); by 0.03 eV on average and 0.13 at most with a cutoff of 600 eV and exact projectors (9 holes, in r²SCAN). Between our thin slabs of one compound, the distance of the substrate's own lines from each other varies by up to about 0.4 eV (0.7 in SrTiO₃). No shift of a surface species from a free molecule was checked against measurements, and such a one also has the error of the face's vacuum level. The lines are for this coverage, and include the field of the species in the other cells. In three PBEsol tests outside metals, a quarter of the coverage moved a line by 0.14 to 0.37 eV, or 14 to 27% of the species' change to the vacuum level. A line also depends on its structure: bonds 0.02 Å shorter moved one molecule's Hf 4f by 0.22 eV.", "substrate": {"about": "Its own lines are of a hole on one atom near the clean slab's middle, which is only 5 Å under its outermost atoms, moved by their initial-state shifts to the mean of that element's atoms there.", "binding_energy_eV": {"Hf 4f7/2": {"r²SCAN": 21.33, "HSE06": 21.31, "PBEsol": 20.97}, "O 1s": {"r²SCAN": 535.2, "HSE06": 535.2, "PBEsol": 535.35}}, "standard_deviation_of_those_atoms'_levels_in_r²SCAN_eV": {"Hf": 0.05, "O": 0.21}, "electronic_permittivity_in_the_slab's_middle_in_r²SCAN": 4.5, "change_of_the_vacuum_level_from_the_clean_face's_in_r²SCAN_eV": -0.39}, "lines": [{"line": "Hf 4f7/2", "atom": "Hf1", "which_is": "Hf in C16H41HfN4, bonded to 4 N, and to O of the surface", "atoms_like_it_with_itself": 1, "bond_lengths_ang": {"N": [2.06, 2.09, 2.11, 2.56], "surface O": [2.01]}, "height_over_the_clean_face's_outermost_heavy_atom_ang": 2.0, "binding_energy_eV": {"r²SCAN": 20.1, "HSE06": 20.07, "PBEsol": 19.77}, "shifts": [{"from": "the substrate's own line", "eV": {"r²SCAN": -1.23, "HSE06": -1.23, "PBEsol": -1.21}, "initial-state_part_in_r²SCAN_eV": -1.18, "final-state_part_in_r²SCAN_eV": -0.05}, {"from": "free Hf(NEt2)4's Hf bonded to 4 N", "eV": {"r²SCAN": 0.05, "HSE06": 0.03, "PBEsol": -0.01}, "initial-state_part_in_r²SCAN_eV": 0.84, "final-state_part_in_r²SCAN_eV": -0.79}], "in_r²SCAN": {"bader_charge_without_and_with_the_hole_e": [2.42, 2.43], "species'_gain_of_bader_electrons_with_the_hole": 0.24, "correction_for_the_hole's_images_already_included_eV": 2.36}}, {"line": "N 1s", "atom": "N2", "which_is": "N in C16H41HfN4, bonded to H, 2 C and Hf", "atoms_like_it_with_itself": 1, "bond_lengths_ang": {"H": [1.02], "C": [1.48, 1.48], "Hf": [2.56]}, "height_over_the_clean_face's_outermost_heavy_atom_ang": 1.5, "binding_energy_eV": {"r²SCAN": 404.34, "HSE06": 404.39, "PBEsol": 404.35}, "shifts": [{"from": "free Hf(NEt2)4's N bonded to 2 C and Hf", "eV": {"r²SCAN": 1.79, "HSE06": 1.77, "PBEsol": 1.62}, "initial-state_part_in_r²SCAN_eV": 2.18, "final-state_part_in_r²SCAN_eV": -0.39}], "in_r²SCAN": {"bader_charge_without_and_with_the_hole_e": [-1.18, -1.2], "species'_gain_of_bader_electrons_with_the_hole": 0.1, "correction_for_the_hole's_images_already_included_eV": 2.28}}, {"line": "C 1s", "atom": "C3", "which_is": "C in C16H41HfN4, bonded to 2 H, N and C", "atoms_like_it_with_itself": 5, "bond_lengths_ang": {"H": [1.1, 1.1], "N": [1.47], "C": [1.52]}, "height_over_the_clean_face's_outermost_heavy_atom_ang": 4.0, "binding_energy_eV": {"r²SCAN": 290.24, "HSE06": 290.25, "PBEsol": 290.24}, "shifts": [{"from": "free Hf(NEt2)4's C bonded to 2 H, N and C (the mean of 8 such atoms, at 290.67 eV in r²SCAN, which lie from 290.57 to 290.90)", "eV": {"r²SCAN": -0.43, "HSE06": -0.46, "PBEsol": -0.45}, "initial-state_part_in_r²SCAN_eV": 0.26, "final-state_part_in_r²SCAN_eV": -0.69}], "in_r²SCAN": {"bader_charge_without_and_with_the_hole_e": [0.37, -0.72], "species'_gain_of_bader_electrons_with_the_hole": 0.11, "range_of_the_like_atoms'_initial-state_shifts_from_this_one_eV": [-0.13, 0.06], "correction_for_the_hole's_images_already_included_eV": 2.5}}, {"line": "C 1s", "atom": "C4", "which_is": "C in C16H41HfN4, bonded to 2 H, N and C", "atoms_like_it_with_itself": 3, "bond_lengths_ang": {"H": [1.09, 1.11], "N": [1.48], "C": [1.52]}, "height_over_the_clean_face's_outermost_heavy_atom_ang": 1.3, "binding_energy_eV": {"r²SCAN": 290.6, "HSE06": 290.65, "PBEsol": 290.54}, "shifts": [{"from": "free Hf(NEt2)4's C bonded to 2 H, N and C (the mean of 8 such atoms, at 290.67 eV in r²SCAN, which lie from 290.57 to 290.90)", "eV": {"r²SCAN": -0.07, "HSE06": -0.06, "PBEsol": -0.15}, "initial-state_part_in_r²SCAN_eV": 0.86, "final-state_part_in_r²SCAN_eV": -0.93}], "in_r²SCAN": {"bader_charge_without_and_with_the_hole_e": [0.32, -0.79], "species'_gain_of_bader_electrons_with_the_hole": 0.1, "range_of_the_like_atoms'_initial-state_shifts_from_this_one_eV": [-0.19, 0.08], "correction_for_the_hole's_images_already_included_eV": 2.27}}, {"line": "N 1s", "atom": "N5", "which_is": "N in C16H41HfN4, bonded to 2 C and Hf", "atoms_like_it_with_itself": 3, "bond_lengths_ang": {"C": [1.45, 1.45], "Hf": [2.09]}, "height_over_the_clean_face's_outermost_heavy_atom_ang": 1.6, "binding_energy_eV": {"r²SCAN": 401.98, "HSE06": 402.01, "PBEsol": 402.13}, "shifts": [{"from": "free Hf(NEt2)4's N bonded to 2 C and Hf", "eV": {"r²SCAN": -0.57, "HSE06": -0.6, "PBEsol": -0.61}, "initial-state_part_in_r²SCAN_eV": 0.3, "final-state_part_in_r²SCAN_eV": -0.87}], "in_r²SCAN": {"bader_charge_without_and_with_the_hole_e": [-1.3, -1.2], "species'_gain_of_bader_electrons_with_the_hole": 0.13, "range_of_the_like_atoms'_initial-state_shifts_from_this_one_eV": [-0.04, 0.14], "correction_for_the_hole's_images_already_included_eV": 2.31}}, {"line": "C 1s", "atom": "C6", "which_is": "C in C16H41HfN4, bonded to 3 H and C", "atoms_like_it_with_itself": 8, "bond_lengths_ang": {"H": [1.09, 1.1, 1.1], "C": [1.53]}, "height_over_the_clean_face's_outermost_heavy_atom_ang": 1.6, "binding_energy_eV": {"r²SCAN": 289.36, "HSE06": 289.37, "PBEsol": 289.32}, "shifts": [{"from": "free Hf(NEt2)4's C bonded to 3 H and C", "eV": {"r²SCAN": -0.62, "HSE06": -0.63, "PBEsol": -0.66}, "initial-state_part_in_r²SCAN_eV": 0.44, "final-state_part_in_r²SCAN_eV": -1.06}], "in_r²SCAN": {"bader_charge_without_and_with_the_hole_e": [0.03, -1.13], "species'_gain_of_bader_electrons_with_the_hole": 0.09, "range_of_the_like_atoms'_initial-state_shifts_from_this_one_eV": [-0.18, 0.55], "correction_for_the_hole's_images_already_included_eV": 2.29}}, {"line": "O 1s", "atom": "O7", "which_is": "surface O bonded to Hf, and to Hf of the species", "atoms_like_it_with_itself": 1, "bond_lengths_ang": {"Hf": [1.94], "species Hf": [2.01]}, "height_over_the_clean_face's_outermost_heavy_atom_ang": 0.1, "binding_energy_eV": {"r²SCAN": 533.96, "HSE06": 533.9, "PBEsol": 534.13}, "shifts": [{"from": "the substrate's own line", "eV": {"r²SCAN": -1.24, "HSE06": -1.3, "PBEsol": -1.22}, "initial-state_part_in_r²SCAN_eV": -1.21, "final-state_part_in_r²SCAN_eV": -0.03}], "in_r²SCAN": {"bader_charge_without_and_with_the_hole_e": [-1.25, -0.76], "correction_for_the_hole's_images_already_included_eV": 2.19}}], "agreement_of_the_functionals": {"shifts_whose_sign_they_agree_on": 6, "shifts_whose_sign_they_disagree_on": 0, "other_shifts_within_0.1_eV_of_zero_in_one_or_more": 2, "their_mean_span": "0.07 eV, or 9% of the shifts' mean size"}, "clean_face's_top_atoms'_binding_energies_in_r²SCAN_eV": ["O bonded to H and Hf, 0.0 Å deep: 535.96", "Hf bonded to 7 O, 1.9 Å deep: 21.28", "Hf bonded to 7 O, 2.2 Å deep: 21.59", "O bonded to H and 2 Hf, 0.6 Å deep: 536.22", "O bonded to 3 Hf, 1.3 Å deep: 534.75", "O bonded to 3 Hf, 1.2 Å deep: 535.15", "Hf bonded to 6 O, 1.9 Å deep: 21.52", "O bonded to 4 Hf, 2.8 Å deep: 535.51", "O bonded to 3 Hf, 2.0 Å deep: 534.75", "O bonded to 3 Hf, 1.7 Å deep: 535.11", "O bonded to 3 Hf, 3.2 Å deep: 535.19"], "structure": {"about": "In Å, with z along the outward normal. The atoms with lines are numbered, and the rest of the species and the slab's nearest atoms follow.", "cell_ang": [[14.53, 0.0, 0.0], [-5.945, 12.018, 0.0], [0.0, 0.0, 28.0]], "atoms": ["Hf1 0.00 0.00 0.00", "N2 0.27 -2.49 -0.52", "C3 2.13 1.33 1.97", "C4 1.73 -2.70 -0.70", "N5 -1.40 1.49 -0.41", "C6 3.97 0.57 -0.40", "O7 0.58 -0.12 -1.92", "H -0.12 -2.36 -1.46", "C -0.35 -2.30 3.64", "C -1.29 -1.82 2.53", "N -0.84 -0.63 1.83", "C -0.95 0.56 2.69", "C -2.29 0.76 3.40", "H 0.63 -2.57 3.23", "H -0.20 -1.53 4.40", "H -0.77 -3.18 4.14", "H -1.41 -2.62 1.82", "H -2.29 -1.66 2.96", "H -0.16 0.56 3.46", "H -0.75 1.44 2.07", "H -3.13 0.61 2.73", "H -2.40 0.08 4.25", "H -2.34 1.77 3.80", "C 2.54 0.16 2.86", "N 1.72 0.96 0.61", "C 2.70 1.43 -0.37", "H 2.79 0.52 3.86", "H 3.41 -0.36 2.46", "H 1.72 -0.56 2.95", "H 1.32 1.88 2.47", "H 2.96 2.03 1.90", "H 2.97 2.47 -0.16", "H 2.25 1.44 -1.36", "H 3.74 -0.45 -0.71", "H 4.43 0.50 0.59", "H 4.72 1.00 -1.07", "C 2.48 -2.90 0.60", "C -0.34 -3.73 0.00", "C -1.84 -3.80 -0.23", "H 2.29 -2.07 1.28", "H 2.20 -3.84 1.09", "H 3.55 -2.95 0.39", "H 1.89 -3.61 -1.33", "H 2.11 -1.83 -1.24", "H -0.11 -3.81 1.07", "H 0.14 -4.59 -0.48", "H -2.06 -4.02 -1.28", "H -2.28 -4.60 0.36", "H -2.34 -2.87 0.04", "C -3.62 0.45 -0.03", "C -2.76 1.70 0.06", "C -0.83 2.71 -0.93", "C -0.46 3.79 0.10", "H -3.75 0.15 -1.08", "H -4.61 0.62 0.39", "H -3.15 -0.38 0.50", "H -3.23 2.48 -0.56", "H -2.80 2.08 1.09", "H -1.57 3.19 -1.61", "H 0.08 2.49 -1.51", "H -0.04 4.67 -0.40", "H 0.29 3.40 0.78", "H -1.34 4.10 0.68", "Hf 0.85 0.10 -3.82", "H -2.72 -2.13 -2.09", "H -1.99 5.38 -1.44", "O 2.51 -1.29 -3.43", "O -0.07 -3.94 -3.17", "Hf -1.17 2.79 -3.90", "O -2.06 -1.64 -2.60", "O 0.85 2.27 -3.77", "O -3.05 2.07 -3.20", "O 4.27 2.11 -3.19", "O -0.50 4.79 -3.37", "Hf 1.81 -3.22 -3.93", "H -6.27 -0.66 -1.45", "Hf -3.03 -0.06 -3.70", "O 5.31 -1.61 -2.64", "O -1.14 0.64 -3.95", "O -3.43 -3.75 -3.70", "O -4.80 -1.25 -3.30", "O -2.65 5.80 -2.00", "H 6.12 -1.22 -2.23", "Hf 4.24 -0.08 -3.70", "H -3.30 -6.72 -1.49", "H -4.11 4.82 -2.25", "O -3.97 -6.25 -2.00"]}, "run_times": ["the ground state of a slab in VASP, in PBEsol and then r²SCAN and then HSE06, with its answer to a field (229 atoms): 9,146 s on 16 vCPUs (AMD EPYC).", "a core hole of a slab in VASP, in PBEsol and then r²SCAN and then HSE06, 7 runs (229 atoms): 6,682 to 13,860 s each on 16 vCPUs (AMD EPYC, Intel Xeon)."]}